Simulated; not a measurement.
{"formula": "BiMnCl6", "space_group": "C2", "property": "magnetocrystalline anisotropy and orbital moments", "method": {"name": "r²SCAN with spin–orbit coupling, in the projected form, by second variation", "program": "dft", "known_error": "Our tests hardly cover such a crystal, and so don't give its error. r²SCAN has no unique form for spins that can tilt. On 60 random magnets with small cells, in the DFT code but with older PAW data and coarser k-meshes, the spin–orbit part in its multicollinear form, which we trust less, differed from the projected form's by a median of 21%, and had the other sign for 6. In the projected form, second variation came within 10% of self-consistent runs for 56 of the 58 of those that had both."}, "notes": ["These values belong to the calculated collinear order, which may well not be the real one, and another order would have others.", "The anisotropy is for 0 K, and includes the dipolar energy. We haven't tested the orbital moments against measurements.", "An element's sites are numbered as they come in the structure.", "The remaining notes are on the crystal's structure and ground state.", "In our tests on five chlorides and bromides, the gap in r²SCAN with a U was up to 1.5 eV too narrow.", "r²SCAN+U+rVV10 can choose the wrong magnetic order, or give one to a crystal that really has none."], "caution": "Some of these results are doubtful; see the notes after them.", "structure": {"cell": {"a": 6.484, "b": 11.581, "c": 6.069, "beta": 108.86}, "sites": [["Bi", "2a", 0, 0, 0], ["Mn", "2a", 0, 0.3246, 0], ["Cl", "4c", 0.2165, 0.3208, 0.77], ["Cl", "4c", 0.2281, 0.1701, 0.2526], ["Cl", "4c", 0.2298, 0.4712, 0.256]], "relaxed_in": "r²SCAN+U+rVV10 (U = 1.7 eV on Mn)", "starting_structure": "a calculated one from the Open Quantum Materials Database"}, "values": {"anisotropy_constant_MJ_per_m3": 0.0019, "anisotropy_energy_meV_per_magnetic_atom": 0.0025, "hard_axis": "[1 0 −0.89]", "direction_is_clear_of_the_known_error": false, "spin_magnetisation_T": 0.22, "orbital_moments_μB": {"spins along b": {"Mn": -0.004}, "spins along [0.85 0 1]": {"Mn": -0.003}}}, "ground_state": {"method": "r²SCAN+U+rVV10", "program": "dft", "energy_above_hull_meV_per_atom": 31, "magnetic_order": "ferromagnetic", "kind_of_order_is_decided_in_this_method": false}, "notes_on_the_results": {"notes": ["These values may be far off, even in sign, since it is an insulator whose Mn has 4 of one spin's d orbitals, and none of the other's, over 80% full.", "Spin–orbit coupling is added to the collinear state by second variation. In r²SCAN the spin moments within atomic spheres are Mn 3.63, Cl1 −0.03 μB. This calculation leaves out the U, so its moments and gap differ from the ground state's. Without spin–orbit coupling, and on a rough k-mesh, the gap is about 0.5 eV.", "The easiest direction comes out as b. Spins along [0.85 0 1] cost 0.003 meV per magnetic atom more, and along [1 0 −0.89], the hardest, 0.492. The barrier between the first two is K = 0.0019 MJ/m³, to within about 0.0016 from the k-points and their smearing. K is too near its error, so which direction is easier isn't settled.", "In meV per magnetic atom, the energy along [0.85 0 1] less that along b is made of +0.0019 from spin–orbit coupling in second variation and +0.0007 from the dipolar fields between the atoms (without a sample's shape). Half the change in each element's spin–orbit energy is Bi −0.0005, Mn +0.0109, Cl −0.0096. That splits what two elements cause together equally between them, and would add up to the first part if second order were exact.", "Orbital moments are means over a site's atoms, projected on orthogonalised (Löwdin) atomic orbitals, in second variation, and positive where parallel to the atom's spin.", "The anisotropy field 2|K|/M would be 0.0220 T and the hardness 0.23, but no field, magnetic hardness or energy product is given as a value, since K's sign isn't settled.", "The elements' parts nearly cancel, so second variation may be far off a self-consistent result.", "The dipolar part is summed over the spin density of the run without spin–orbit coupling. It leaves out each atom's field on itself, taking an atom to be all the points that lie nearest to it. With touching spheres as the atoms, it would be +0.0009 meV per magnetic atom, in place of +0.0007.", "In its projected form, r²SCAN sees the spin density only along the direction that is being tested, so a tilt of the spins away from that direction has no exchange field.", "The finest k-mesh has 640 points, with a smearing of 0.05 eV. The directions are compared by their free energies at that smearing. The PAW data and the cutoff, of 528 eV, are the defaults of the DFT code.", "The remaining notes are on the crystal's structure and ground state.", "The magnetic order is undecided, since the lowest states are too close to rank with confidence.", "The gap depends on the order: in r²SCAN+U+rVV10 and on the same k-points, another state, with opposed spins and no net moment, has a gap that is 0.11 eV wider."]}, "run_times": {"this_property": ["r²SCAN single point (8 atoms, 80 k-points, spin-polarised): 40 s on 4 vCPUs (Intel Xeon).", "NumPy and SciPy, dipolar sum over the spin density: 11 s on 4 vCPUs (Intel Xeon).", "r²SCAN single point with force-theorem magnetic anisotropy, continued from the converged state (8 atoms, 80 k-points, 640-point k-mesh for the non-self-consistent bands, spin-polarised): 5.3 min on 4 vCPUs (Intel Xeon).", "Together these used 25 vCPU-minutes."]}}